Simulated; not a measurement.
{"material": "VGe₂ on GaSb(110)", "family": "metallic compounds on III–V and II–VI semiconductors", "design": {"semiconductor": "GaSb", "face": "(110)", "contact": "VGe2"}, "name": "VGe₂ on GaSb(110)", "semiconductor": "GaSb", "semiconductor_face": "(110)", "contact": "VGe2", "contact_structure": "CrSi₂ type", "contact_space_group": "P6_222", "spin": "none, so any magnetic order is left out", "terminating_element": null, "segregated_element": null, "method": "Periodic cells of alternating semiconductor and contact, each with two interfaces and its own orientation of the contact, which takes the strain. The learned potential PET-MAD chose each cell's endings and arrangement. Our DFT code then relaxed all but the semiconductor's middle in r²SCAN (PAW, 480 eV). A barrier joins r²SCAN's Fermi level to the bulk's HSE06 band edges through the electrostatic potential in that middle, with spin–orbit coupling in the valence edge. It and the interface energy are means of the cell's two interfaces. The interface energy is against the bulk semiconductor and the strained contact, whose strain energy is the learned potential's, at the chemical potentials given, which are in the middle of any range that is left free, and against the pure element for any added atoms. That with no reservoir has each cell at the potentials that favour it least, of those that the two crystals allow. A relaxation has settled once its forces are under 0.12 eV/Å and the next step promises under 0.03 eV, or once they are under 0.35 eV/Å and two steps have gained under 0.03 eV.", "check_against_measurements": {"summary": "This method failed its comparison with measurements on such contacts. Against 47 published barriers of cleanly laid contacts on III–V crystals, nearly all pure metals and two on an antimony-covered face, it was 0.30 eV off (root mean square), and 0.19 eV too low on average. The difference between two contacts on one crystal was 0.22 eV off, which is worse than the 0.17 eV of predicting none, though the difference between two semiconductors under one metal did beat that. These compounds, the ordered alloys and interface energies are unchecked. So these values are this method's, and aren't known to be a real contact's.", "properties": {}}, "notes": ["with one cell, the barrier is that of the arrangement found, and another search could give a different one", "every interface is clean and at 0 K; the search lets the outer 3 to 4 Å of each crystal mix, which for a reactive metal can take up most or all of the contact, as that may be only 11 Å thick", "the search is short and can miss the lowest arrangement, and the barriers have no image lowering or band bending", "the k-mesh is shifted to leave out the zone's centre, so states at a band's very edge aren't sampled; a negative barrier means that the Fermi level lies in the band, and its size is rough", "VASP supplied the band edges' small steps from the k-mesh to the true extrema, and the spin–orbit shift"], "electron_barrier_eV": 0.34, "hole_barrier_eV": 0.2, "hse06_band_gap_eV": 0.54, "interface_energy_J_per_m2": 1.18, "interface_energy_with_no_reservoir_J_per_m2": 1.2, "values_are": "means over the cells", "cells_without_a_result": 0, "barrier_standard_error_eV": 0.14, "barrier_standard_error_is": "from the 0.14 eV by which such a contact's cells usually scatter", "chemical_potentials_against_the_elements_eV": {"Ga": -0.23, "Sb": -0.23, "V": -0.19, "Ge": -0.1}, "cells": [{"contact_face": "(0001)", "contact_strains_percent": [4.8, 2.7], "area_angstrom2": 106.4, "formula": "Ga48Ge67Sb48V35", "electron_barrier_eV": 0.34, "hole_barrier_eV": 0.2, "interface_energy_J_per_m2": 1.18, "rough_electron_barriers_at_the_semiconductors_upper_and_lower_faces_from_the_field_in_its_middle_eV": [0.43, 0.25], "k_mesh": [4, 2, 1], "largest_force_eV_per_angstrom": 0.082, "relaxation_settled": true, "thickest_mixed_layer_angstrom": 0.0, "contact_atoms": 102, "contact_atoms_over_3.6_angstrom_from_the_semiconductors": 71, "structure_from_the_learned_potential": {"lattice_angstrom": [[-8.672, 0.0, 0.0], [-4.336, -12.264, 0.0], [-4.844, -4.261, 41.001]], "species": ["V", "V", "V", "Ge", "V", "Ge", "Ge", "V", "Ge", "Ge", "Ge", "Ge", "Ge", "Ge", "Ge", "V", "V", "V", "Ge", "V", "V", "Ge", "Ge", "Ge", "Ge", "Ge", "Ge", "Ge", "Ge", "Ga", "Sb", "Ga", "Sb", "Ga", "Ga", "Sb", "Sb", "Sb", "Sb", "Ga", "Ga", "Ga", "Sb", "Ga", "Sb", "Ga", "Sb", "Sb", "Ga", "Sb", "Sb", "Ga", "Ga", "Sb", "Sb", "Sb", "Sb", "Ga", "Ga", "Ga", "Ga", "Sb", "Sb", "Sb", "Sb", "Ga", "Ga", "Ga", "Ga", "Sb", "Sb", "Sb", "Sb", "Ga", "Ga", "Ga", "Ga", "Sb", "Sb", "Sb", "Sb", "Ga", "Ga", "Ga", "Ga", "Sb", "Sb", "Sb", "Sb", "Ga", "Ga", "Ga", "Ga", "Sb", "Sb", "Sb", "Sb", "Ga", "Ga", "Ga", "Ga", "Ga", "Sb", "Sb", "Ga", "Sb", "Ga", "Ga", "Sb", "Ga", "Sb", "Ga", "Sb", "Sb", "Sb", "Ga", "Ga", "Sb", "Sb", "Ga", "Ga", "Sb", "Ga", "Sb", "Ge", "Ge", "Ge", "Ga", "Ge", "Ge", "Ge", "Ge", "Ge", "V", "V", "V", "V", "V", "Ge", "Ge", "Ge", "V", "Ge", "Ge", "V", "Ge", "Ge", "V", "V", "Ge", "V", "Ge", "Ge", "Ge", "Ge", "Ge", "Ge", "Ge", "Ge", "Ge", "Ge", "Ge", "Ge", "V", "V", "V", "V", "V", "Ge", "Ge", "Ge", "Ge", "Ge", "Ge", "Ge", "Ge", "Ge", "Ge", "V", "V", "V", "V", "V", "Ge", "Ge", "Ge", "Ge", "Ge", "V", "V", "V", "V", "V", "Ge", "Ge", "Ge", "Ge", "Ge"], "cartesian_positions_angstrom": [[-7.765, -0.574, -16.416], [-7.688, -5.52, -16.404], [-3.332, -3.034, -16.327], [-10.586, -5.52, -16.333], [-3.415, -8.019, -16.304], [-4.816, -0.717, -16.295], [-4.825, -5.518, -16.302], [-7.618, -10.396, -16.236], [-4.807, -10.395, -16.28], [-9.14, -2.959, -16.278], [-1.997, -0.655, -16.239], [-6.267, -7.985, -16.254], [-6.386, -3.18, -16.192], [-10.773, -10.492, -16.15], [-9.002, -7.872, -16.155], [-5.711, -11.552, -14.294], [-9.909, -9.178, -14.264], [-9.966, -4.294, -14.271], [-8.798, -11.502, -14.246], [-5.569, -1.866, -14.219], [-5.335, -6.762, -14.223], [-3.959, -4.239, -14.21], [-2.6, -6.836, -14.206], [-4.239, -9.192, -13.996], [-2.362, -1.895, -13.969], [-7.112, -9.051, -13.933], [-7.67, -0.438, -13.956], [-7.708, -5.77, -13.903], [-7.878, -3.01, -13.846], [-9.111, -7.336, -12.62], [-5.911, -4.252, -12.296], [-4.174, -0.939, -12.272], [-11.058, -10.124, -12.051], [-4.167, -6.485, -11.936], [-4.343, -11.945, -11.842], [-6.854, -10.934, -11.83], [-2.079, -4.777, -11.77], [-8.682, -7.531, -9.893], [-8.603, -1.507, -9.881], [-6.431, -3.075, -9.781], [-2.086, -3.084, -9.753], [-6.616, -9.208, -9.724], [-4.268, -1.575, -9.699], [-10.803, -9.062, -9.648], [-4.412, -7.73, -9.638], [-8.645, -0.037, -7.629], [-10.83, -10.73, -7.602], [-6.528, -4.591, -7.607], [-8.682, -6.125, -7.597], [-6.49, -10.754, -7.578], [-2.164, -4.594, -7.577], [-4.356, -6.101, -7.556], [-8.66, -12.24, -7.56], [-8.672, -7.665, -5.42], [-4.336, -7.665, -5.42], [-4.336, -1.533, -5.42], [-8.672, -1.533, -5.42], [-6.504, -3.066, -5.42], [-2.168, -3.066, -5.42], [-6.504, -9.198, -5.42], [-10.84, -9.198, -5.42], [-6.504, -4.599, -3.252], [-2.168, -4.599, -3.252], [-6.504, -10.731, -3.252], [-10.84, -10.731, -3.252], [-4.336, 0.0, -3.252], [0.0, 0.0, -3.252], [-4.336, -6.132, -3.252], [-8.672, -6.132, -3.252], [-4.336, -1.533, -1.084], [-8.672, -1.533, -1.084], [-4.336, -7.665, -1.084], [-8.672, -7.665, -1.084], [-6.504, -9.198, -1.084], [-10.84, -9.198, -1.084], [-2.168, -3.066, -1.084], [-6.504, -3.066, -1.084], [-6.504, -10.731, 1.084], [-10.84, -10.731, 1.084], [-2.168, -4.599, 1.084], [-6.504, -4.599, 1.084], [-4.336, -6.132, 1.084], [-8.672, -6.132, 1.084], [0.0, 0.0, 1.084], [-4.336, 0.0, 1.084], [-4.336, -7.665, 3.252], [-8.672, -7.665, 3.252], [-8.672, -1.533, 3.252], [-4.336, -1.533, 3.252], [-2.168, -3.066, 3.252], [-6.504, -3.066, 3.252], [-10.84, -9.198, 3.252], [-6.504, -9.198, 3.252], [-2.168, -4.599, 5.42], [-6.504, -4.599, 5.42], [-10.84, -10.731, 5.42], [-6.504, -10.731, 5.42], [0.0, 0.0, 5.42], [-4.336, 0.0, 5.42], [-8.672, -6.132, 5.42], [-4.336, -6.132, 5.42], [-6.495, -9.151, 7.508], [-8.692, -1.597, 7.544], [-4.347, -7.643, 7.561], [-10.86, -9.169, 7.558], [-8.682, -7.665, 7.591], [-6.481, -3.08, 7.626], [-2.211, -3.11, 7.644], [-4.31, -1.491, 7.708], [-4.376, -12.17, 9.548], [-10.794, -10.766, 9.667], [-8.703, -6.143, 9.768], [-6.373, -10.464, 9.75], [-6.519, -4.648, 9.798], [-2.286, -4.727, 9.87], [-8.511, -12.079, 9.853], [-4.445, -6.358, 9.889], [-9.048, -1.546, 11.606], [-4.991, -8.473, 11.637], [-7.04, -3.255, 12.026], [-11.522, -10.064, 12.098], [-8.865, -7.264, 12.293], [-2.364, -4.39, 12.511], [-3.927, -0.086, 12.559], [-12.614, -12.086, 13.605], [-8.415, -9.512, 13.714], [-3.781, -2.762, 13.745], [-6.166, -10.842, 13.763], [-4.481, -5.98, 13.919], [-7.27, -5.998, 14.006], [-8.908, -3.73, 14.04], [-6.077, -1.28, 14.015], [-11.728, -8.357, 14.051], [-1.74, -1.209, 14.004], [-10.372, -11.056, 14.127], [-5.988, -8.364, 14.131], [-10.382, -6.114, 14.206], [-6.119, -3.704, 14.27], [-6.835, -12.183, 16.038], [-2.521, -4.75, 16.08], [-9.527, -7.43, 16.059], [-3.945, -7.304, 16.222], [-1.0, -2.367, 16.109], [-5.236, -9.794, 16.075], [-8.201, -4.898, 16.238], [-11.152, -9.821, 16.141], [-9.502, -12.228, 16.145], [-12.576, -12.223, 16.228], [-8.227, -9.765, 16.246], [-6.822, -7.314, 16.207], [-3.869, -2.424, 16.264], [-5.227, -4.914, 16.223], [-6.933, -2.431, 16.219], [-6.745, -9.771, 18.273], [-11.071, -7.269, 18.233], [-6.809, -4.827, 18.334], [-2.433, -2.385, 18.311], [-11.112, -12.187, 18.263], [-5.3, -7.38, 18.326], [-9.696, -4.888, 18.275], [-5.327, -2.462, 18.297], [-1.027, 0.012, 18.261], [-9.642, -9.802, 18.308], [-3.895, -9.788, 18.289], [-8.249, -7.328, 18.329], [-3.854, -4.856, 18.339], [-8.269, -2.411, 18.328], [-8.192, -12.232, 18.324], [-8.921, -8.558, 20.456], [-4.585, -6.089, 20.443], [-8.974, -3.631, 20.474], [-4.609, -1.193, 20.447], [-4.594, -11.019, 20.42], [-3.153, -8.532, 20.391], [-7.544, -6.091, 20.448], [-3.165, -3.622, 20.459], [-7.501, -1.183, 20.438], [-7.474, -11.015, 20.471], [-6.055, -8.556, 20.437], [-10.387, -6.104, 20.449], [-6.066, -3.624, 20.447], [-1.706, -1.184, 20.456], [-10.38, -11.024, 20.428], [-5.289, -9.736, 22.544], [-9.69, -7.314, 22.616], [-5.37, -4.812, 22.563], [-1.009, -2.384, 22.686], [-9.634, -12.193, 22.583], [-8.225, -9.773, 22.587], [-3.867, -7.333, 22.551], [-8.238, -4.875, 22.594], [-3.871, -2.414, 22.589], [-12.567, -12.225, 22.578], [-6.788, -7.367, 22.569], [-2.458, -4.914, 22.576], [-6.83, -2.44, 22.588], [-2.401, -0.015, 22.652], [-11.113, -9.816, 22.532]]}, "structure_relaxed_in_r2scan": {"lattice_angstrom": [[-8.672, 0.0, 0.0], [-4.336, -12.264, 0.0], [-4.897, -4.258, 41.099]], "species": ["V", "V", "V", "Ge", "V", "Ge", "Ge", "V", "Ge", "Ge", "Ge", "Ge", "Ge", "Ge", "Ge", "V", "V", "V", "Ge", "V", "V", "Ge", "Ge", "Ge", "Ge", "Ge", "Ge", "Ge", "Ge", "Ga", "Sb", "Ga", "Sb", "Ga", "Ga", "Sb", "Sb", "Sb", "Sb", "Ga", "Ga", "Ga", "Sb", "Ga", "Sb", "Ga", "Sb", "Sb", "Ga", "Sb", "Sb", "Ga", "Ga", "Sb", "Sb", "Sb", "Sb", "Ga", "Ga", "Ga", "Ga", "Sb", "Sb", "Sb", "Sb", "Ga", "Ga", "Ga", "Ga", "Sb", "Sb", "Sb", "Sb", "Ga", "Ga", "Ga", "Ga", "Sb", "Sb", "Sb", "Sb", "Ga", "Ga", "Ga", "Ga", "Sb", "Sb", "Sb", "Sb", "Ga", "Ga", "Ga", "Ga", "Sb", "Sb", "Sb", "Sb", "Ga", "Ga", "Ga", "Ga", "Ga", "Sb", "Sb", "Ga", "Sb", "Ga", "Ga", "Sb", "Ga", "Sb", "Ga", "Sb", "Sb", "Sb", "Ga", "Ga", "Sb", "Sb", "Ga", "Ga", "Sb", "Ga", "Sb", "Ge", "Ge", "Ge", "Ga", "Ge", "Ge", "Ge", "Ge", "Ge", "V", "V", "V", "V", "V", "Ge", "Ge", "Ge", "V", "Ge", "Ge", "V", "Ge", "Ge", "V", "V", "Ge", "V", "Ge", "Ge", "Ge", "Ge", "Ge", "Ge", "Ge", "Ge", "Ge", "Ge", "Ge", "Ge", "V", "V", "V", "V", "V", "Ge", "Ge", "Ge", "Ge", "Ge", "Ge", "Ge", "Ge", "Ge", "Ge", "V", "V", "V", "V", "V", "Ge", "Ge", "Ge", "Ge", "Ge", "V", "V", "V", "V", "V", "Ge", "Ge", "Ge", "Ge", "Ge"], "cartesian_positions_angstrom": [[-7.766, -0.554, -16.465], [-7.662, -5.507, -16.451], [-3.295, -3.031, -16.328], [-10.553, -5.51, -16.346], [-3.383, -7.988, -16.286], [-4.777, -0.744, -16.325], [-4.82, -5.54, -16.36], [-7.58, -10.44, -16.232], [-4.787, -10.371, -16.283], [-9.124, -2.946, -16.298], [-1.974, -0.65, -16.273], [-6.268, -7.98, -16.247], [-6.332, -3.166, -16.225], [-10.725, -10.424, -16.196], [-9.044, -7.865, -16.17], [-5.705, -11.534, -14.353], [-9.915, -9.165, -14.256], [-9.943, -4.292, -14.278], [-9.004, -11.521, -14.26], [-5.567, -1.867, -14.215], [-5.344, -6.711, -14.242], [-3.953, -4.299, -14.289], [-2.569, -6.79, -14.168], [-4.3, -9.139, -13.962], [-2.35, -1.867, -13.969], [-7.155, -9.113, -13.938], [-7.663, -0.437, -14.022], [-7.736, -5.787, -13.922], [-7.86, -3.023, -13.863], [-8.99, -7.446, -12.631], [-5.858, -4.256, -12.355], [-4.178, -0.981, -12.257], [-11.12, -10.041, -12.049], [-4.1, -6.505, -11.94], [-4.309, -11.973, -11.894], [-6.844, -10.97, -11.86], [-2.181, -4.57, -11.83], [-8.711, -7.552, -9.889], [-8.568, -1.501, -9.888], [-6.413, -3.124, -9.795], [-2.075, -3.024, -9.704], [-6.644, -9.235, -9.756], [-4.278, -1.578, -9.669], [-10.86, -9.044, -9.613], [-4.453, -7.706, -9.633], [-8.644, -0.042, -7.633], [-10.844, -10.731, -7.588], [-6.536, -4.59, -7.59], [-8.676, -6.135, -7.604], [-6.491, -10.755, -7.587], [-2.156, -4.603, -7.578], [-4.37, -6.091, -7.551], [-8.673, -12.231, -7.555], [-8.672, -7.665, -5.42], [-4.336, -7.665, -5.42], [-4.336, -1.533, -5.42], [-8.672, -1.533, -5.42], [-6.504, -3.066, -5.42], [-2.168, -3.066, -5.42], [-6.504, -9.198, -5.42], [-10.84, -9.198, -5.42], [-6.504, -4.599, -3.252], [-2.168, -4.599, -3.252], [-6.504, -10.731, -3.252], [-10.84, -10.731, -3.252], [-4.336, 0.0, -3.252], [0.0, 0.0, -3.252], [-4.336, -6.132, -3.252], [-8.672, -6.132, -3.252], [-4.336, -1.533, -1.084], [-8.672, -1.533, -1.084], [-4.336, -7.665, -1.084], [-8.672, -7.665, -1.084], [-6.504, -9.198, -1.084], [-10.84, -9.198, -1.084], [-2.168, -3.066, -1.084], [-6.504, -3.066, -1.084], [-6.504, -10.731, 1.084], [-10.84, -10.731, 1.084], [-2.168, -4.599, 1.084], [-6.504, -4.599, 1.084], [-4.336, -6.132, 1.084], [-8.672, -6.132, 1.084], [0.0, 0.0, 1.084], [-4.336, 0.0, 1.084], [-4.336, -7.665, 3.252], [-8.672, -7.665, 3.252], [-8.672, -1.533, 3.252], [-4.336, -1.533, 3.252], [-2.168, -3.066, 3.252], [-6.504, -3.066, 3.252], [-10.84, -9.198, 3.252], [-6.504, -9.198, 3.252], [-2.168, -4.599, 5.42], [-6.504, -4.599, 5.42], [-10.84, -10.731, 5.42], [-6.504, -10.731, 5.42], [0.0, 0.0, 5.42], [-4.336, 0.0, 5.42], [-8.672, -6.132, 5.42], [-4.336, -6.132, 5.42], [-6.463, -9.16, 7.518], [-8.69, -1.585, 7.548], [-4.323, -7.631, 7.564], [-10.853, -9.173, 7.562], [-8.663, -7.689, 7.574], [-6.472, -3.059, 7.605], [-2.183, -3.136, 7.655], [-4.284, -1.513, 7.685], [-4.423, -12.178, 9.581], [-10.8, -10.808, 9.638], [-8.655, -6.144, 9.723], [-6.396, -10.443, 9.78], [-6.477, -4.649, 9.745], [-2.23, -4.709, 9.893], [-8.497, -12.091, 9.81], [-4.393, -6.337, 9.894], [-8.958, -1.576, 11.641], [-4.917, -8.387, 11.667], [-6.924, -3.309, 11.999], [-11.477, -10.049, 12.076], [-8.788, -7.17, 12.302], [-2.09, -4.067, 12.504], [-3.957, -0.096, 12.526], [-12.689, -12.013, 13.663], [-8.517, -9.446, 13.706], [-3.81, -2.784, 13.752], [-6.248, -10.791, 13.542], [-4.399, -5.856, 13.914], [-7.149, -5.931, 13.963], [-8.806, -3.664, 14.119], [-6.121, -1.252, 14.059], [-11.807, -8.297, 14.029], [-1.74, -1.239, 13.991], [-10.405, -11.062, 14.149], [-5.941, -8.331, 14.174], [-10.471, -6.081, 14.17], [-6.115, -3.657, 14.29], [-6.83, -12.126, 15.986], [-2.521, -4.754, 16.11], [-9.577, -7.365, 16.042], [-4.032, -7.305, 16.239], [-1.07, -2.35, 16.144], [-5.299, -9.838, 16.058], [-8.233, -4.913, 16.276], [-11.2, -9.795, 16.144], [-9.508, -12.184, 16.153], [-12.622, -12.214, 16.276], [-8.253, -9.741, 16.261], [-6.847, -7.287, 16.192], [-3.876, -2.41, 16.31], [-5.267, -4.904, 16.246], [-6.971, -2.456, 16.256], [-6.769, -9.772, 18.292], [-11.114, -7.269, 18.25], [-6.802, -4.838, 18.364], [-2.447, -2.368, 18.367], [-11.126, -12.188, 18.294], [-5.378, -7.362, 18.354], [-9.738, -4.859, 18.318], [-5.365, -2.433, 18.34], [-1.086, 0.048, 18.294], [-9.702, -9.778, 18.317], [-3.926, -9.772, 18.309], [-8.281, -7.305, 18.322], [-3.893, -4.825, 18.378], [-8.297, -2.402, 18.369], [-8.23, -12.234, 18.338], [-8.989, -8.541, 20.484], [-4.633, -6.088, 20.488], [-9.004, -3.626, 20.526], [-4.653, -1.175, 20.501], [-4.645, -11.016, 20.465], [-3.176, -8.518, 20.426], [-7.556, -6.095, 20.485], [-3.178, -3.604, 20.518], [-7.516, -1.166, 20.492], [-7.498, -11.001, 20.499], [-6.091, -8.542, 20.486], [-10.428, -6.105, 20.485], [-6.103, -3.612, 20.497], [-1.732, -1.175, 20.528], [-10.398, -11.011, 20.48], [-5.347, -9.743, 22.603], [-9.718, -7.314, 22.676], [-5.424, -4.832, 22.615], [-1.022, -2.381, 22.749], [-9.696, -12.198, 22.665], [-8.24, -9.757, 22.629], [-3.897, -7.336, 22.62], [-8.263, -4.885, 22.644], [-3.923, -2.423, 22.673], [-12.57, -12.169, 22.658], [-6.808, -7.343, 22.635], [-2.48, -4.903, 22.636], [-6.826, -2.414, 22.661], [-2.433, 0.025, 22.716], [-11.147, -9.778, 22.578]]}}], "notes_on_the_results": {"notes": ["the calculated gap is 0.2 to 0.4 eV narrower than the measured one"]}, "run_times": ["structure search with the learned potential PET-MAD (198 atoms): 1,707 s on 16 vCPUs (AMD EPYC).", "r²SCAN relaxation in our DFT code (198 atoms): 400 s on 60 vCPUs (AMD EPYC).", "r²SCAN single point in our DFT code (198 atoms): 392 s on 60 vCPUs (AMD EPYC)."]}